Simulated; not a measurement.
{"film": "amorphous InGaZnO₄ of low density (5.53 g/cm³)", "defect": "one H in an oxygen vacancy", "method": "Plane-wave PAW DFT in VASP 6.6.1, with the potentials In_d, Ga_d_GW, Zn, O and H, at 450 eV, in a periodic amorphous cell of about 72 metal atoms, made self-consistent at the one k-point (¼, ¼, ¼). Each run begins with a rough one in PBEsol, which in a charged cell gives a BRMIX warning, as it starts from neutral atoms. Every run is a single point at a structure that r²SCAN relaxed in our DFT code, in a cell that a learned potential had quenched. A defect's structure is a minimum from a search about one site. It needn't be the lowest there, nor its charge the stable one. The cell has one defect for about 100 O, and a uniform background cancels any charge. Its O are matched to the perfect film's by the least movement, which also names any vacant site, and a distance from the defect is from the nearest of that site and its H. r²SCAN and LAK are meta-GGAs, and HSE06 is a screened hybrid. A shift is a core electron's binding energy, as XPS sees it, less its element's mean in the perfect cell. An initial-state shift has no hole, and is that of the depth of r²SCAN's 1s level, for the metals too. A shift with the hole comes from the cost in total energy of taking an electron from one atom's O 1s, In 3d, Ga 2p or Zn 2p shell and out of the cell, while the valence electrons relax, without spin, and the atoms and the other core electrons are held. That cost less the 1s level's depth is set against its mean over eight O, or two atoms of that metal, drawn at random from the perfect cell, and the difference is added to the initial-state shift. A defect's cell is aligned with the perfect one on the levels of the half of the atoms that lie furthest from the defect. The atoms described are any hydroxyl's O, the nearest metal to any H on metal and, where electrons are trapped, the nearby metal or pair of metals whose spheres gain most s electrons in r²SCAN. Beside an H, those must also match the metals that hold the electrons in our DFT code. If that leaves no O or no metal, the most changed one is added, which is that within 4 Å whose 1s level the defect moves most, up or down. In, Ga and Zn count as bonded to O within 2.65, 2.35 and 2.5 Å, and to H within 2.45, 2.2 and 2.25, and H to O within 1.3.", "film's_making": "The film is modelled by 8 cubic, periodic and stoichiometric cells of 168 atoms, with no surface and no hydrogen of their own. A learned potential cooled each from a melt, at 10 K/ps from 1,900 to 700 K, in a swollen box that it then released, which left it less dense, with wider voids. r²SCAN relaxed the cells to zero pressure, though a cube keeps a shear stress of about 1 GPa, and aged them: it put a vacancy (neutral, and +2) or a proton at each O, or a hydride beside each metal atom, relaxed, undid that and relaxed again, and kept any form that was over 0.04 eV lower with no O–O or metal–metal bond. A wider search can still find lower ones. A sputtered or ALD film isn't made so, and its structure may differ.", "known_errors": "An initial-state shift can have the wrong sign beside a defect: in our first 450 or so defects, r²SCAN's hole added 0.4 to 1.0 eV at a hydroxyl, and took 0.3 to 1.0 eV from a metal with trapped electrons, 0.2 ± 0.1 from a hydride's metal and 0.1 ± 0.2 from an O beside a vacancy. Beside a charged defect that was alone, with no free carriers, the shifts would be roughly 0.2 eV higher for each positive charge and lower for each negative one, which can be 100% of them, and that isn't added. The few drawn atoms leave the zero of the shifts with a hole unsure by about 0.04 eV, or 8% of a shift of 0.5 eV. In five defects' cells, a cutoff of 600 eV or four k-points moved r²SCAN's shifts by at most 0.01 eV, or 2% of their mean size. Between gases, such shifts were within about 5% of those of PySCF with all electrons, though each metal had only two or three gases. No larger cell was tried, and no second code has repeated a film.", "lab_check": "Against hydroxyls' measured O 1s shifts in eight crystalline hydroxides and oxyhydroxides, r²SCAN's were 14% (0.16 eV) off on average, mostly too small, which passes our bar of 25%. LAK's and HSE06's were 12% off. In amorphous InGaZnO₄, ZnGa₂O₄ and ZnAl₂O₄, seven separations of O 1s from a metal's line, less the same in that metal's own oxide, were 92% (0.23 eV) off in r²SCAN, which misses that bar, though the sources themselves scatter by 0.1 to 0.3 eV. The shifts of metal–metal bonds in GaSe and InSe had the right sign and were 33% too small, but are too few for a test. No shift at a vacancy or a hydride was checked.", "series": "XPS shifts: single H atoms in oxygen vacancies in amorphous InGaZnO₄ of low density (5.53 g/cm³)", "cell": {"name": "cell 5, site 152", "atoms_with_no_defect": "In24 Ga24 Zn24 O96", "side_Å": 13.09, "film's_density_g/cm³": 5.53}, "charge": "−1", "hydrogen_is": "H on metal", "metals_about_the_vacant_site_in_the_perfect_film": "In2Zn", "atoms_within_4_Å_of_the_defect_or_described_below,_by_their_numbers_in_this_cell,_xyz_in_Å": "the vacant site: -0.82 0.73 2.43; H 167: 0.00 0.00 0.00; In 1: 0.93 -0.28 1.38; In 7: -1.82 0.22 3.70; Zn 54: -0.92 2.41 2.23; O 76: -0.79 2.35 0.26; O 81: 1.45 -0.20 3.39; O 107: -2.32 -1.21 0.50; O 105: -0.02 -2.66 -1.14; O 159: 1.08 0.42 -2.69; O 126: 2.89 -0.25 0.55; Ga 38: -1.86 -2.13 -1.00; O 119: 0.31 -2.39 1.94; O 140: 0.48 3.51 3.08; O 154: -1.39 1.16 5.52; Ga 44: 0.67 3.10 -0.57; Zn 60: -1.72 -2.34 1.95; In 5: 0.47 1.95 5.19; O 164: -2.70 3.39 2.07; O 153: 2.00 2.57 0.54; In 22: 0.40 -1.55 -2.90; O 142: -3.88 1.06 3.69; O 84: -0.57 -1.38 5.02; O 78: -1.67 -1.28 -2.61; O 106: -2.80 -1.88 3.59; Ga 26: -4.16 2.31 2.43; In 6: -2.72 2.56 -0.32; In 9: 0.99 -2.30 4.09; Ga 45: 2.89 0.13 -2.61; O 102: 2.91 -1.67 -2.02; Ga 24: 3.49 -1.79 -0.20; O 115: -4.27 1.47 0.71", "about_this_form": ["The perfect film here is a lower form of the cell, to which the search for this defect led, though the drawn atoms are the first form's.", "Its H is bonded as at charge +1, and metals nearby trap the two further electrons. Except in Ga-rich films with no In, such forms nearly always lie over their site's form at +1 in HSE06, even with the Fermi level at the conduction edge."], "atoms": [{"line": "O 1s of atom 126", "is": "the most changed O within 4 Å", "neighbours_(and_how_many_O_each_metal_has)": "Ga at 1.82 Å (4 O), In at 2.13 Å (3 O), In at 2.20 Å (6 O)", "from_the_defect_Å": 2.95, "in_the_perfect_film": "Ga at 1.85 Å (4 O), In at 2.07 Å (4 O), In at 2.33 Å (6 O)", "moved_from_there_Å": 0.34, "initial-state_shift_in_r²SCAN_eV": -0.26, "of_which_the_change_from_the_perfect_film_eV": -0.68, "shift_with_the_hole_eV": {"r²SCAN": -0.36, "LAK": -0.32, "HSE06": -0.36}}, {"line": "In 3d of atom 1", "is": "the nearest metal to an H on metal", "neighbours": "O at 2.08, 2.13 and 2.26 Å; H at 1.69 Å; nearest metal Ga at 3.37 Å", "from_the_defect_Å": 1.69, "in_the_perfect_film": "O at 2.06, 2.07, 2.10 and 2.18 Å; nearest metal In at 3.27 Å", "moved_from_there_Å": 0.36, "initial-state_shift_in_r²SCAN_eV": 0.27, "of_which_the_change_from_the_perfect_film_eV": -0.43, "shift_with_the_hole_eV": {"r²SCAN": -0.06, "LAK": -0.05, "HSE06": -0.08}}, {"line": "In 3d of atom 7", "is": "a metal with a share of the trapped electrons", "neighbours": "O at 2.09, 2.23, 2.31 and 2.42 Å; nearest metal Zn at 2.79 Å", "from_the_defect_Å": 1.69, "in_the_perfect_film": "O at 2.03, 2.08, 2.14, 2.15 and 2.26 Å; nearest metal Zn at 3.14 Å", "moved_from_there_Å": 0.41, "s_electrons_gained_in_r²SCAN": 0.16, "initial-state_shift_in_r²SCAN_eV": 0.07, "of_which_the_change_from_the_perfect_film_eV": 0.03, "shift_with_the_hole_eV": {"r²SCAN": -0.54, "LAK": -0.51, "HSE06": -0.58}}], "other_atoms_within_4_Å": {"columns": "the atom (and its neighbours), its distance from the defect in Å, its initial-state shift in r²SCAN, and the change in that from the perfect film, in eV", "rows": ["Zn 54 (3 O, was 4 O) 1.69 0.67 0.63", "O 76 (InGaZn) 2.50 -0.12 -0.07", "O 81 (In3) 2.63 -0.23 0.07", "O 107 (GaZn2) 2.67 -0.10 -0.15", "O 105 (InGa2) 2.90 0.45 -0.07", "O 159 (In2Ga) 2.93 -0.01 -0.01", "Ga 38 (4 O) 3.00 -0.01 -0.01", "O 119 (In2GaZn) 3.09 0.32 -0.36", "O 140 (InGaZn2) 3.14 0.08 -0.12", "O 154 (In3) 3.17 -0.82 -0.23", "Ga 44 (4 O) 3.22 -0.25 -0.01", "Zn 60 (4 O) 3.23 0.01 -0.12", "In 5 (5 O) 3.28 -0.10 -0.01", "O 164 (InGaZn2) 3.28 0.45 -0.24", "O 153 (InGaZn) 3.30 -0.31 -0.13", "In 22 (4 O, was 5 O) 3.31 0.48 -0.01", "O 142 (InGa2) 3.33 0.04 -0.47", "O 84 (In4) 3.35 -0.56 -0.20", "O 78 (InGa2) 3.35 0.08 -0.03", "O 106 (In2GaZn) 3.47 0.30 -0.34", "Ga 26 (4 O) 3.70 0.33 -0.18", "In 6 (6 O) 3.75 0.41 -0.03", "In 9 (6 O) 3.89 -0.45 -0.05", "Ga 45 (4 O) 3.90 -0.15 -0.03", "O 102 (Ga2Zn, was InGa2Zn) 3.92 0.54 -0.11", "Ga 24 (4 O) 3.93 0.16 -0.18", "O 115 (In2GaZn) 3.93 0.66 -0.05"]}, "initial-state_shifts_in_r²SCAN_of_the_cell's_95_O": {"mean_change_from_the_perfect_film_of_the_17_within_4_Å_eV": -0.19, "greatest_eV": {"here": 0.75, "at_the_same_sites_in_the_perfect_film": 0.75}, "number_over_+0.8_eV": {"here": 0, "at_the_same_sites_in_the_perfect_film": 0}}, "rough_addition_to_the_shifts_beside_the_defect_if_it_were_alone,_with_no_background_or_free_carriers,_as_a_point_charge_in_the_film's_calculated_static_permittivity_eV": -0.23, "mean_seconds_for_one_hole_on_16_vCPUs,_with_the_last_two_starting_from_r²SCAN's_orbitals": {"the start in PBEsol": 260, "r²SCAN": 475, "LAK": 578, "HSE06": 2743}, "run_times": ["r²SCAN ground state, with core levels and field gradients, in VASP, 2 runs (168 atoms): 780 to 929 s each on 16 vCPUs (AMD EPYC).", "single points with a core hole in r²SCAN, then LAK, then HSE06, in VASP, 3 runs (168 atoms): 3,855 to 4,207 s each on 16 vCPUs (AMD EPYC, Intel Xeon).", "LAK ground state, with core levels and field gradients, in VASP (168 atoms): 914 s on 16 vCPUs (AMD EPYC).", "HSE06 ground state, with core levels and field gradients, in VASP (168 atoms): 3,096 s on 16 vCPUs (AMD EPYC)."]}